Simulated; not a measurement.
{"subject": "Diffusion of one Ag adatom at a B step (with a triangular microfacet) of Mg(0001)", "series": ["Adatoms at a B step (with a triangular microfacet) of Mg(0001), in which the adatom changes", "Ag adatoms at a B step (with a triangular microfacet) of metals' close-packed faces, in which the substrate's metal changes"], "substrate": "The cell has Mg₁₀₈ and one adatom, in 9.53 × 22.60 Å at 90°, and is 26.6 Å high. It was cut from the hcp crystal (a = 3.177 Å in r²SCAN+rVV10, and r²SCAN+rVV10's c/a of 1.618), with close-packed rows along x, and its lowest 54 atoms are held. The slab is the vicinal (1 0 -1 8) face, whose straight steps have no kinks and lie only four or five rows apart. The clean slab was relaxed in each semilocal method, also from one random shake, which found nothing lower by over 0.02 eV. No other reconstruction was tried, whatever the real face does.", "method": {"r²SCAN+rVV10": "Plane-wave PAW in the DFT code, with a cutoff of 450 eV (the middle of a smooth one), 4 × 2 k-points shifted off Γ, Gaussian smearing of 0.15 eV extrapolated to zero, and a dipole correction. Sites and saddles were run without spin, unless a test of each found a lower magnetic state. Each site and saddle is converged to 0.03 eV/Å on DFT's own forces, and each saddle's DFT curvature along its path is negative or nearly zero, unless a doubt says otherwise. Forces had an SCF tolerance of 1e-6 eV an atom, which is looser than the default. Each energy had the default, and the program's search for lower electronic states.", "PBEsol": "Converged in the same way at its own lattice constant (-0.0%), with a cutoff of 420 eV. Its points began at r²SCAN+rVV10's, and it had no search of its own for other sites or paths.", "RPBE": "Converged in the same way at its own lattice constant (+1.7%), with a cutoff of 420 eV. r²SCAN+rVV10's points didn't give its barriers, so it had a search of its own, from those paths.", "search": "The learned potential PET-MAD-S v1.6.0, corrected to this case's 32 r²SCAN+rVV10 points, proposed the structures. From 23 unlike places it found 6 sites and traced 4 paths between sites, and 2 exchanges with one surface atom, of which DFT followed the lowest if it came within about 0.6 eV of the hops. Every energy here is DFT's, but which sites a saddle joins, and the stability of each point in other directions, rest on that corrected potential.", "left_out": "The energies have no zero-point or thermal part, and no spin–orbit coupling. The cell is neutral, and the surface has no defects but those named."}, "known_errors": ["Against 5 measured barriers along steps, r²SCAN+rVV10's median error is 35% (0.27 eV), and against 10 measured Ehrlich–Schwoebel barriers it is 0.15 eV (120% of their mean size), with 0.68 eV the worst. PBEsol's are 39% and 136%, and RPBE's 30% and 98%. Always guessing the median measured value would err by 18% and 0.05 eV (44%), so both miss our marks. It was noticed afterwards that one measured descent probably counts from a trap at the step's brink. Counted so, r²SCAN+rVV10's median error falls to 0.10 eV (85%), which still misses. Real steps have kinks, at which descent can be easier. On flat faces, mostly of metals, r²SCAN+rVV10's barriers have a median error of 26% against 87 measurements, which misses our mark of 20%.", "Against 26 measured adsorption energies of metal atoms, nearly all on metals, r²SCAN+rVV10's median error is 26% (0.53 eV; always guessing the measured median gives 15%), and it binds too strongly in 21. That misses our mark of 10%.", "A harder search from other starts, begun on another potential, was made for 7 random cases of this sort (1 slower one had not ended, and may do worse). It changed none of 27 barriers by over 0.03 eV, and 1 more had a value in only one of the searches. Rearranged structures are only met by chance, and it met one over 0.1 eV below the usual search's lowest in none of those cases.", "In 4 random cases at steps, one more layer with a finer k-mesh and more vacuum changed barriers by a mean of 0.02 eV (4% of their mean size) and at most 0.05 eV, and adsorption energies by a mean of 0.01 eV (1% or less of their mean size) and at most 0.01 eV. It changed one case's Ehrlich–Schwoebel barriers by more, from +0.09 to -0.06 eV by a hop, and from -0.07 to -0.16 by exchange. Wider terraces weren't tried. "], "meanings": "An adsorption energy is from the clean slab and the free atom, and is negative where the atom binds. The terrace's hop runs along the step, between the first and second rows behind the edge's own. A barrier for descending counts from the lowest site at the brink, or from the terrace's if the brink has none. An Ehrlich–Schwoebel barrier is the descent's saddle less that of the terrace's hop. In an exchange the adatom takes the place of an atom of the edge, and pushes it out to the step's foot. Exchange on the terrace and along the foot isn't covered, though on some (100) faces it is the terrace's easier move.", "doubts": ["Some of these results are doubtful; see the notes after them."], "energies_eV": {"barrier for hopping on the terrace": {"r²SCAN+rVV10": 0.034, "PBEsol": 0.025, "RPBE": 0.042}, "barrier for hopping along the step's foot": {"r²SCAN+rVV10": 0.257, "PBEsol": 0.264, "RPBE": 0.228}, "barrier for descending by a hop": {"r²SCAN+rVV10": 0.305, "PBEsol": 0.301, "RPBE": 0.159}, "Ehrlich–Schwoebel barrier, by a hop": {"r²SCAN+rVV10": 0.177, "PBEsol": 0.187, "RPBE": 0.011}, "barrier for descending by exchange": {"r²SCAN+rVV10": 0.012, "PBEsol": 0.005, "RPBE": 0.052}, "Ehrlich–Schwoebel barrier, by exchange": {"r²SCAN+rVV10": -0.116, "PBEsol": -0.11, "RPBE": -0.095}, "energy at the step's foot, from the terrace": {"r²SCAN+rVV10": -0.71, "PBEsol": -0.721, "RPBE": -0.531}, "adsorption energy at the step's foot": {"r²SCAN+rVV10": -3.029, "PBEsol": -3.097, "RPBE": -2.279}, "adsorption energy in the rearranged structure": {"r²SCAN+rVV10": -3.117}}, "agreement_between_methods": ["The barrier for hopping along the step's foot spans 0.036 eV among these 3 methods, or 14% of their mean size.", "The adsorption energy at the step's foot spans 0.818 eV among these 3 methods, or 29% of their mean size.", "Of descent by a hop and descent by exchange, descent by exchange is lower in r²SCAN+rVV10, PBEsol and RPBE.", "They agree on the sign of each energy that more than one of them gives."], "rates_per_second": {"about": "At 25, 100, 250 and 400 °C, for crossing one copy of that saddle from the site that its barrier counts from, by transition-state theory with no tunnelling or recrossing. Every method takes r²SCAN+rVV10's prefactors, which treat the adatom alone, on a held slab, as a quantum harmonic oscillator. The prefactors haven't been checked against measurements, and an error of 0.1 eV in a barrier changes a rate 49-fold at 25 °C and 5.6-fold at 400 °C.", "hopping on the terrace": {"prefactor": "1.3e12, 1.3e12, 1.3e12, 1.3e12 (from vibrations of 1.8, 1.8 and 3.0 THz at the site, and 2.4 and 3.0 THz across the saddle)", "note": "The barrier is under 3 kT from 25 °C in r²SCAN+rVV10, PBEsol and RPBE. The motion is then no longer by separate hops, and the rate is only a scale.", "r²SCAN+rVV10": "3.5e11, 4.6e11, 6.2e11, 7.3e11", "PBEsol": "5.0e11, 6.1e11, 7.6e11, 8.6e11", "RPBE": "2.6e11, 3.6e11, 5.2e11, 6.4e11", "fastest_over_slowest": "1.9, 1.7, 1.5, 1.3"}, "hopping along the step's foot": {"prefactor": "1.5e12, 1.5e12, 1.5e12, 1.5e12 (from vibrations of 1.7, 2.5 and 2.9 THz at the site, and 2.6 and 3.2 THz across the saddle)", "r²SCAN+rVV10": "6.7e7, 5.0e8, 4.9e9, 1.8e10", "PBEsol": "5.1e7, 4.0e8, 4.2e9, 1.6e10", "RPBE": "2.1e8, 1.2e9, 9.4e9, 2.9e10", "fastest_over_slowest": "4.1, 3.1, 2.2, 1.9"}, "descending by a hop": {"prefactor": "1.7e12, 1.7e12, 1.7e12, 1.7e12 (from vibrations of 1.8, 1.9 and 3.0 THz at the site, and 2.2 and 2.9 THz across the saddle)", "note": "The barrier is under 3 kT from 400 °C in RPBE. The motion is then no longer by separate hops, and the rate is only a scale.", "r²SCAN+rVV10": "1.2e7, 1.3e8, 1.9e9, 8.6e9", "PBEsol": "1.4e7, 1.4e8, 2.1e9, 9.3e9", "RPBE": "3.4e9, 1.2e10, 4.9e10, 1.1e11", "fastest_over_slowest": "2.9e2, 94, 25, 12"}, "descending by exchange": {"prefactor": "1.3e12, 1.3e12, 1.3e12, 1.3e12 (assumed to be that for hopping on the terrace, so these rates may be tenfold off or more)", "note": "The barrier is under 3 kT from 25 °C in r²SCAN+rVV10, PBEsol and RPBE. The motion is then no longer by separate hops, and the rate is only a scale.", "r²SCAN+rVV10": "8.3e11, 9.1e11, 1.0e12, 1.1e12", "PBEsol": "1.1e12, 1.1e12, 1.2e12, 1.2e12", "RPBE": "1.7e11, 2.6e11, 4.2e11, 5.4e11", "fastest_over_slowest": "6.2, 4.3, 2.8, 2.2"}}, "sites_and_saddles_in_r²SCAN+rVV10": {"terrace site": {"nearest_neighbours_A": "2 Mg at 2.67, 1 Mg at 2.68", "distance_beyond_the_edge's_row_A": -4.52, "height_over_the_edge's_row_A": 1.86, "most_displaced_atom_of_the_slab": "Mg, by 0.12 Å", "adatom's_Hirshfeld_moment_muB": 0.0, "change_in_the_work_function_eV": -0.05, "atoms_around_the_adatom_A": "Ag 0.00 0.00 0.00; Mg -1.66 -0.49 -2.04; Mg 1.66 -0.49 -2.04; Mg 0.00 2.31 -1.36; Mg 0.00 -3.14 -2.55; Mg -3.18 2.21 -1.31; Mg 3.18 2.21 -1.31"}, "saddle on the terrace": {"energy_over_the_terrace_site_eV": 0.034, "nearest_neighbours_A": "1 Mg at 2.60, 1 Mg at 2.61, 1 Mg at 2.94", "distance_beyond_the_edge's_row_A": -3.95, "height_over_the_edge's_row_A": 1.79, "most_displaced_atom_of_the_slab": "Mg, by 0.26 Å", "adatom's_Hirshfeld_moment_muB": 0.0, "change_in_the_work_function_eV": -0.04, "adatom's_rough_share_of_the_motion_along_the_path": 0.88, "atoms_around_the_adatom_A": "Ag 0.00 0.00 0.00; Mg -0.71 -1.15 -2.22; Mg 1.09 1.83 -1.51; Mg -2.11 1.58 -1.31; Mg 2.46 -1.01 -1.89; Mg -0.58 4.33 -0.82; Mg -3.85 -1.05 -2.01"}, "site at the brink": {"energy_over_the_terrace_site_eV": -0.093, "nearest_neighbours_A": "3 Mg at 2.67", "distance_beyond_the_edge's_row_A": -0.85, "height_over_the_edge's_row_A": 1.82, "most_displaced_atom_of_the_slab": "Mg, by 0.13 Å", "adatom's_Hirshfeld_moment_muB": 0.0, "change_in_the_work_function_eV": -0.03, "atoms_around_the_adatom_A": "Ag 0.00 0.00 0.00; Mg 1.65 1.36 -1.60; Mg -1.65 1.36 -1.60; Mg 0.00 -1.44 -2.25; Mg 3.17 -1.38 -2.11; Mg -3.17 -1.38 -2.10"}, "saddle of the descent by a hop": {"energy_over_the_terrace_site_eV": 0.212, "nearest_neighbours_A": "2 Mg at 2.63", "distance_beyond_the_edge's_row_A": 1.04, "height_over_the_edge's_row_A": 1.76, "most_displaced_atom_of_the_slab": "Mg, by 0.07 Å", "adatom's_Hirshfeld_moment_muB": 0.0, "change_in_the_work_function_eV": -0.02, "adatom's_rough_share_of_the_motion_along_the_path": 0.96, "atoms_around_the_adatom_A": "Ag 0.00 0.00 0.00; Mg 1.65 -0.60 -1.95; Mg -1.65 -0.60 -1.96; Mg 0.00 -3.28 -2.52; Mg 0.00 0.94 -4.19; Mg -4.76 -0.62 -1.97; Mg -3.18 -3.27 -2.51; Mg 3.18 -3.27 -2.51"}, "saddle of the descent by exchange": {"energy_over_the_terrace_site_eV": -0.081, "nearest_neighbours_A": "1 Mg at 2.60, 1 Mg at 2.63, 1 Mg at 2.79", "distance_beyond_the_edge's_row_A": -1.01, "height_over_the_edge's_row_A": 1.73, "most_displaced_atom_of_the_slab": "Mg, by 0.37 Å", "adatom's_Hirshfeld_moment_muB": 0.0, "change_in_the_work_function_eV": -0.02, "adatom's_rough_share_of_the_motion_along_the_path": 0.57, "atoms_around_the_adatom_A": "Ag 0.00 0.00 0.00; Mg -1.26 1.71 -1.50; Mg 0.53 -1.35 -2.19; Mg 1.99 1.37 -1.40; Mg -2.62 -1.18 -1.88; Mg 3.69 -1.26 -1.99"}, "site at the step's foot": {"energy_over_the_terrace_site_eV": -0.71, "nearest_neighbours_A": "1 Mg at 2.62, 1 Mg at 2.81, 1 Mg at 2.82, 1 Mg at 2.84, 1 Mg at 2.85", "distance_beyond_the_edge's_row_A": 2.33, "height_over_the_edge's_row_A": -0.51, "most_displaced_atom_of_the_slab": "Mg, by 0.24 Å", "adatom's_Hirshfeld_moment_muB": 0.0, "change_in_the_work_function_eV": 0.03, "atoms_around_the_adatom_A": "Ag 0.00 0.00 0.00; Mg -0.02 -0.92 -2.45; Mg 1.56 -2.34 0.02; Mg -1.58 -2.33 0.01; Mg 1.57 1.79 -1.56; Mg -1.59 1.78 -1.55; Mg 3.16 -0.85 -2.23; Mg -3.19 -0.85 -2.23"}, "saddle along the step's foot": {"energy_over_the_terrace_site_eV": -0.453, "nearest_neighbours_A": "1 Mg at 2.63, 1 Mg at 2.66, 2 Mg at 2.77", "distance_beyond_the_edge's_row_A": 2.23, "height_over_the_edge's_row_A": -0.57, "most_displaced_atom_of_the_slab": "Mg, by 0.36 Å", "adatom's_Hirshfeld_moment_muB": 0.0, "change_in_the_work_function_eV": 0.02, "adatom's_rough_share_of_the_motion_along_the_path": 0.78, "atoms_around_the_adatom_A": "Ag 0.00 0.00 0.00; Mg 0.00 -2.62 0.22; Mg 0.00 2.05 -1.69; Mg -1.58 -0.78 -2.14; Mg 1.58 -0.78 -2.14; Mg 3.14 -2.30 0.09; Mg -3.14 -2.30 0.09; Mg -3.15 1.87 -1.45; Mg 3.15 1.87 -1.45"}, "rearranged structure": {"energy_over_the_terrace_site_eV": -0.798, "nearest_neighbours_A": "1 Mg at 2.64, 1 Mg at 2.71, 1 Mg at 2.83, 1 Mg at 2.84, 1 Mg at 2.96, 2 Mg at 2.99, 1 Mg at 3.09", "distance_beyond_the_edge's_row_A": -0.38, "height_over_the_edge's_row_A": -0.32, "most_displaced_atom_of_the_slab": "Mg, by 2.26 Å, with its neighbours 1 Ag at 2.64, 1 Mg at 2.98, 1 Mg at 3.05 Å", "adatom's_Hirshfeld_moment_muB": 0.0, "change_in_the_work_function_eV": -0.05, "atoms_around_the_adatom_A": "Ag 0.00 0.00 0.00; Mg -0.36 2.50 0.78; Mg -0.02 -0.89 -2.56; Mg 1.55 -2.36 -0.15; Mg -1.58 -2.35 -0.16; Mg 2.91 0.33 0.42; Mg 1.51 1.84 -1.80; Mg -2.94 0.36 0.41; Mg -1.60 1.81 -1.92; Mg 3.14 -0.86 -2.50; Mg -3.20 -0.87 -2.50"}}, "clean_surface": {"work_function_eV": {"r²SCAN+rVV10": 3.8, "PBEsol": 3.73, "RPBE": 3.61}}, "free_atom": {"moment_muB": {"r²SCAN+rVV10": 1.0, "PBEsol": 1.0, "RPBE": 1.0}}, "notes_on_the_results": {"doubts": ["The search met a structure in which the atom has gone beneath the surface, or displaced or reacted with its atoms, and which is 0.09 eV lower in r²SCAN+rVV10. So any barriers are those of a metastable adatom. In r²SCAN+rVV10 that structure is the exchange's end."]}, "run_times": ["r²SCAN+rVV10 relaxation of a bulk metal in the DFT code (2 atoms): 15 s on 8 vCPUs (AMD EPYC).", "r²SCAN+rVV10 relaxation of a clean slab (108 atoms): 522 s on 16 vCPUs (AMD EPYC).", "search for sites and paths on the learned potential PET-MAD-S v1.6.0 (109 atoms): 310 s on 8 vCPUs (AMD EPYC).", "r²SCAN+rVV10 single points that steer the search in the DFT code, 6 runs (109 atoms): 13 to 22 s each on one H100.", "search for sites and paths on the learned potential PET-MAD-S v1.6.0, corrected to the DFT points so far, 6 runs (109 atoms): 158 to 386 s each on 8 vCPUs (AMD EPYC, Intel Xeon).", "r²SCAN+rVV10 points that settle a minimum, and its search for lower states, in the DFT code, 5 runs (109 atoms): 33 to 56 s each on one H100.", "r²SCAN+rVV10 points that settle a saddle, and its search for lower states, in the DFT code, 4 runs (109 atoms): 37 to 42 s each on one H100.", "r²SCAN+rVV10 single point of a clean slab, with the search for lower states, in the DFT code (108 atoms): 567 s on 16 vCPUs (Intel Xeon).", "r²SCAN+rVV10 states of a free atom in the DFT code (1 atoms): 28 s on 8 vCPUs (AMD EPYC).", "r²SCAN+rVV10 single points for the adatom's vibrations in the DFT code, 6 runs (109 atoms): 20 to 39 s each on one H100.", "PBEsol relaxation of a bulk metal in the DFT code (2 atoms): 7 s on 8 vCPUs (AMD EPYC).", "PBEsol relaxation of a clean slab, 2 runs (108 atoms): 67 to 362 s each on 16 vCPUs (AMD EPYC 9755, Intel Xeon Platinum 8488C).", "PBEsol single point of a clean slab, with the search for lower states, in the DFT code (108 atoms): 469 s on 16 vCPUs (AMD EPYC 9755).", "PBEsol states of a free atom in the DFT code (1 atoms): 9 s on 8 vCPUs (AMD EPYC).", "PBEsol points that settle a minimum, and its search for lower states, in the DFT code, 3 runs (109 atoms): 24 to 34 s each on one H100.", "PBEsol points that settle a saddle, and its search for lower states, in the DFT code, 4 runs (109 atoms): 29 to 62 s each on one H100.", "RPBE relaxation of a bulk metal in the DFT code (2 atoms): 7 s on 8 vCPUs (AMD EPYC).", "RPBE relaxation of a clean slab, 2 runs (108 atoms): 47 to 486 s each on 16 vCPUs (AMD EPYC 9755, Intel Xeon Platinum 8488C).", "RPBE single point of a clean slab, with the search for lower states, in the DFT code (108 atoms): 495 s on 16 vCPUs (AMD EPYC 9755).", "RPBE states of a free atom in the DFT code (1 atoms): 10 s on 8 vCPUs (AMD EPYC).", "RPBE points that settle a minimum, and its search for lower states, in the DFT code, 3 runs (109 atoms): 29 to 34 s each on one H100.", "RPBE points that settle a saddle, and its search for lower states, in the DFT code, 4 runs (109 atoms): 32 to 46 s each on one H100.", "RPBE single points that steer the search in the DFT code, 2 runs (109 atoms): 12 to 17 s each on one H100."]}